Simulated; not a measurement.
{"formula": "CoRh14Pt", "space_group": "Amm2", "property": "orbital make-up of the electronic states", "method": {"name": "r²SCAN, with Löwdin's projections of the states", "program": "our DFT code", "known_error": "In our tests on 61 crystals, our DFT code and VASP agreed within 0.05 eV on a centre and 1 point on a share nine times in ten, but another choice of orbitals often changes a share by 10 to 60% of itself, and typically moves a centre by 0.1 eV, or by 0.3 for an early metal's d and 0.7 for a metal's p."}, "notes": ["Our DFT code projects the states on free atoms' orbitals, made orthogonal by Löwdin's method, and our own script averages over energy, so counts and shares are approximate.", "A shell's centre is the mean energy of the middle 80% of its filled states, over all its element's atoms, and its marks are the means around their 10% and 90% points. Its count includes its share of the bonds, so a formally empty shell has one too.", "Energies are from the Fermi level, and states are counted down to −12 eV. A shell may have gaps between its marks, so its centre is a mean and needn't be a level. Weight in a distant band can pull a mark far out, and the centre too.", "Densities of states are of both spins, and are converged to about 5%, except beside narrow peaks and in dips. Those at the Fermi level are averaged over about 0.1 eV, so beside a steep edge they take in its tail.", "The rest of the states lies in shells that aren't named, such as most elements' outer s, or in no orbital, as between the atoms. Most metals' empty p shells aren't projected on, so their neighbours' counts and shares take in part of that weight.", "These states are calculated without spin–orbit coupling, which would split Pt 5d.", "The remaining notes are on the crystal's structure and ground state.", "r²SCAN puts the magnetic metals Cr, Fe and Co too low in energy beside many of their compounds, so one that has been made can seem unstable, most of all where that element is among its competing phases.", "r²SCAN can give a metal moments that are too large, or that the real one lacks, and can choose the wrong order."], "structure": {"cell": {"a": 8.772, "b": 5.377, "c": 9.307}, "sites": [["Co", "2a", 0, 0, 0], ["Rh", "2b", 0.5, 0, 0.1665], ["Rh", "2b", 0.5, 0, 0.6663], ["Rh", "4c", 0.2476, 0, 0.8347], ["Rh", "4c", 0.2514, 0, 0.3326], ["Rh", "4d", 0, 0.2487, 0.2508], ["Rh", "4e", 0.5, 0.2493, 0.9169], ["Rh", "8f", 0.2497, 0.2474, 0.0838], ["Pt", "2a", 0, 0, 0.4998]], "relaxed_in": "r²SCAN", "starting_structure": "a calculated one from the Alexandria database"}, "values": {"filled_shells": {"Co 3d": {"electrons_per_atom": 7.5, "centre_eV": -2.9, "lower_mark_eV": -5.1, "upper_mark_eV": -0.6}, "Rh 4d": {"electrons_per_atom": 8.1, "centre_eV": -3.12, "lower_mark_eV": -5.6, "upper_mark_eV": -0.7}, "Pt 5d": {"electrons_per_atom": 8.8, "centre_eV": -4.09, "lower_mark_eV": -6.0, "upper_mark_eV": -1.2}}, "states_at_the_fermi_level_per_eV_per_atom": 1.32, "mean_states_per_eV_per_atom_in_ranges_from_the_fermi_level": {"−1.5 to 0 eV": 1.24, "−0.3 to 0 eV": 1.25, "0 to 0.3 eV": 1.47, "0 to 1.5 eV": 1.05}, "shares_at_the_fermi_level_percent": {"Rh 4d": 86, "Co 3d": 5, "Pt 5d": 4, "the rest": 5}, "states_at_the_fermi_level_per_eV_per_atom_of_its_element": {"Co 3d": 1.13, "Rh 4d": 1.3, "Pt 5d": 0.78}}, "ground_state": {"method": "r²SCAN", "program": "our DFT code", "energy_above_hull_meV_per_atom": 37, "magnetic_order": "antiferromagnetic"}, "notes_on_the_results": {"notes": ["Within 1.5 eV of the Fermi level the density of states, per eV and atom and averaged over about 0.1 eV, is highest (1.72) at +0.55 eV. Within 1.5 eV of the Fermi level it is lowest (0.25) at the upper end of that range."]}, "run_times": {"this_property": ["Our DFT code, r²SCAN single point with density of states (32 atoms, 112 k-points, 672-point k-mesh for the density of states, spin-polarised): 21 min on 16 vCPUs (Intel Xeon)."]}}